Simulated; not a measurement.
{"formula": "BaPb2SnS4", "space_group": "Imma", "property": "relaxed structure and formation energy", "method": {"name": "r²SCAN+rVV10", "program": "dft"}, "notes": ["A learned potential took the relaxation's first steps, and DFT finished it. No distortion of lower symmetry was looked for, except any that an order of spins or orbitals brings, so the crystal may be unstable against one.", "The values with spin–orbit coupling rest on a further run, with no atom moved. All the others leave it out. In our tests on four compounds of Pb, formation energies lay 0.12 eV per atom below measured enthalpies on average without the coupling, and 0.03 below with it.", "The hull is built from a list of measured and predicted phases of these elements, in the same method. Most of those were relaxed by a learned potential and then loosely by DFT, which in a few left the potential's cell as it was.", "Without spin–orbit coupling, which lowers free atoms of Tl, Pb, Bi and Po, the cohesive energy is too high.", "A label such as Pb1 counts that element's sites, in the structure's order.", "The formation energy is relative to bcc Ba, fcc Pb, grey Sn and orthorhombic S₈.", "Our list of phases has no other structure of this formula, so none was compared.", "Its two gaps alone don't show whether spin–orbit coupling has inverted the bands.", "Without spin–orbit coupling, the gap in r²SCAN+rVV10 of a compound of Pb, Bi or Po can be far wider than the real one, as it is in PbTe and Bi₂Te₃.", "With spin–orbit coupling a gap in r²SCAN+rVV10 is usually too narrow, unless the bands are inverted, so it needn't be nearer the real one than the gap without."], "caution": "Some of these results are doubtful; see the notes after them.", "values": {"formation_energy_eV_per_atom": -1.028, "energy_above_hull_meV_per_atom": 73, "cohesive_energy_eV_per_atom": 4.05, "band_gap_eV": 0.57, "gap_is_direct": true, "least_direct_gap_eV": 0.57, "density_g_per_cm3": 6.06, "volume_Å3_per_atom": 27.35, "magnetic_order": "none", "formation_energy_with_spin_orbit_eV_per_atom": -0.964, "band_gap_with_spin_orbit_eV": 0.2, "least_direct_gap_with_spin_orbit_eV": 0.2, "dimensions_of_bonding": 3, "is_polar": false, "nearest_neighbours_Å": {"Pb–S": 2.96, "Sn–S": 2.97, "Ba–S": 3.06}, "neighbours": {"Ba": "6 S (2 at 3.06 and 4 at 3.07 Å) [BaS₆ octahedron]", "Pb1": "6 S at 2.96 Å [PbS₆ octahedron]", "Pb2": "6 S at 3.05 Å [PbS₆ octahedron]", "Sn": "6 S (2 at 2.97 and 4 at 2.98 Å) [SnS₆ octahedron]", "S1": "3 Pb (1 at 2.96 and 2 at 3.05 Å), 2 Sn at 2.98 Å and 1 Ba at 3.06 Å", "S2": "3 Pb (2 at 2.96 and 1 at 3.05 Å), 1 Sn at 2.97 Å and 2 Ba at 3.07 Å"}, "lowest_mixture_of_other_formulas": [{"formula": "PbS", "space_group": "Fm-3m", "share_of_atoms": 0.5, "formation_energy_eV_per_atom": -0.671, "structure_is_from": "the Materials Project"}, {"formula": "BaSnS2", "space_group": "P2_1/c", "share_of_atoms": 0.5, "formation_energy_eV_per_atom": -1.53, "structure_is_from": "the Materials Project"}], "energy_above_that_mixture_meV_per_atom": 73}, "structure": {"cell": {"a": 8.527, "b": 8.526, "c": 12.041}, "sites": [["Ba", "4a", 0, 0, 0], ["Pb", "4b", 0, 0, 0.5], ["Pb", "4c", 0.25, 0.25, 0.25], ["Sn", "4d", 0.25, 0.25, 0.75], ["S", "8h", 0, 0.0052, 0.7455], ["S", "8i", 0.2409, 0.25, 0.503]], "relaxed_in": "r²SCAN+rVV10", "before_relaxation": {"source": "a calculated one from the Alexandria database", "space_group": "Imma", "cell": {"a": 8.61, "b": 8.617, "c": 12.163}, "sites": [["Ba", "4a", 0, 0, 0], ["Pb", "4b", 0, 0, 0.5], ["Pb", "4c", 0.25, 0.25, 0.25], ["Sn", "4d", 0.25, 0.25, 0.75], ["S", "8h", 0, 0.005, 0.7454], ["S", "8i", 0.2409, 0.25, 0.503]]}}, "notes_on_the_results": {"notes": ["With a gap as narrow as this crystal's, r²SCAN+rVV10 can put the wrong valley lowest, as it does in Ge.", "Through its 6 S, Ba shares edges with 2 Ba, 6 Pb and 4 Sn, and corners with 6 Pb. Through its 6 S, Pb1 shares edges with 2 Ba, 6 Pb and 4 Sn, and corners with 6 Ba. Through its 6 S, Pb2 shares edges with 4 Ba, 6 Pb and 2 Sn, and corners with 6 Sn. Through its 6 S, Sn shares edges with 4 Ba, 6 Pb and 2 Sn, and corners with 6 Pb.", "No moments survive from a start with parallel spins.", "The band gap is direct, at Γ."], "on_the_method": {"known_error": "On compounds with a large volume per atom in our tests, it missed measured formation enthalpies by 0.06 eV per atom and volumes by 1.7% on average. Its competing phases and elements may have used any of our builds. Put on one zero, their energies agreed within 0.13 meV per atom in nine of ten, but about one magnetic run in fifty ended in another state."}}, "run_times": {"relaxation_and_ground_state": ["The learned potential PET-MAD, first guess at the structure, which DFT may not use (16 atoms): 11 s on 4 vCPUs (Intel Xeon).", "r²SCAN+rVV10 single point, 2 runs (16 atoms, 3×3×3 k-mesh): 19 s and 33 s (spin-polarised) on 4 vCPUs (Intel Xeon).", "r²SCAN+rVV10 relaxation, 2 runs (16 atoms): 9 s (48 k-points, 5 steps) and 14 s (108 k-points, 3 steps) on 16 vCPUs (Intel Xeon).", "r²SCAN+rVV10 single point with band energies (16 atoms, 4×4×4 k-mesh, bands at 76 k-points): 14 s on 16 vCPUs (AMD EPYC).", "r²SCAN+rVV10 single point with band energies (16 atoms, 4×4×4 k-mesh, bands at 4 k-points): 27 s on 4 vCPUs (Intel Xeon).", "r²SCAN+rVV10+SOC single point with band energies, 2 runs (16 atoms, 3×3×3 k-mesh): 13 s (with a search for the band edges over many further k-points) and 33 s (bands at 9 k-points) on 16 vCPUs.", "Together these used 28 vCPU-minutes."]}}